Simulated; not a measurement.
{"formula": "Hf4ZnC2As", "space_group": "P-6m2", "property": "orbital make-up of the electronic states", "method": {"name": "r²SCAN, with Löwdin's projections of the states", "program": "our DFT code", "known_error": "In our tests on 61 crystals, our DFT code and VASP agreed within 0.05 eV on a centre and 1 point on a share nine times in ten, but another choice of orbitals often changes a share by 10 to 60% of itself, and typically moves a centre by 0.1 eV, or by 0.3 for an early metal's d and 0.7 for a metal's p."}, "notes": ["Our DFT code projects the states on free atoms' orbitals, made orthogonal by Löwdin's method, and our own script averages over energy, so counts and shares are approximate.", "A shell's centre is the mean energy of the middle 80% of its filled states, over all its element's atoms, and its marks are the means around their 10% and 90% points. Its count includes its share of the bonds, so a formally empty shell has one too.", "In our tests against measurement (in arXiv:1505.05245 and arXiv:2007.11150), r²SCAN put the d states of Zn and Cd 1.6 to 3.2 eV too high.", "Energies are from the Fermi level, and states are counted down to −17 eV. A shell may have gaps between its marks, so its centre is a mean and needn't be a level. Weight in a distant band can pull a mark far out, and the centre too.", "Densities of states are of both spins, and are converged to about 5%, except beside narrow peaks and in dips. Those at the Fermi level are averaged over about 0.1 eV, so beside a steep edge they take in its tail.", "The rest of the states lies in shells that aren't named, such as most elements' outer s, or in no orbital, as between the atoms. Most metals' empty p shells aren't projected on, so their neighbours' counts and shares take in part of that weight.", "These states are calculated without spin–orbit coupling, which would split Hf 5d."], "values": {"filled_shells": {"Hf 5d": {"electrons_per_atom": 3.0, "centre_eV": null, "lower_mark_eV": null, "upper_mark_eV": -0.5}, "Zn 3d": {"electrons_per_atom": 9.9, "centre_eV": -6.9, "lower_mark_eV": -7.0, "upper_mark_eV": -6.8}, "C 2p": {"electrons_per_atom": 3.4, "centre_eV": -3.47, "lower_mark_eV": -5.3, "upper_mark_eV": -2.3}, "As 4s": {"electrons_per_atom": 1.5, "centre_eV": -11.3, "lower_mark_eV": -12.6, "upper_mark_eV": -8.1}, "As 4p": {"electrons_per_atom": 3.7, "centre_eV": -3.26, "lower_mark_eV": -5.7, "upper_mark_eV": -0.7}}, "states_at_the_fermi_level_per_eV_per_atom": 0.52, "mean_states_per_eV_per_atom_in_ranges_from_the_fermi_level": {"−1.5 to 0 eV": 0.5, "−0.3 to 0 eV": 0.5, "0 to 0.3 eV": 0.49, "0 to 1.5 eV": 0.3}, "shares_at_the_fermi_level_percent": {"Hf 5d": 70, "As 4p": 8, "C 2p": 6, "Zn 3d": 1, "the rest": 15}, "states_at_the_fermi_level_per_eV_per_atom_of_its_element": {"Hf 5d": 0.72, "Zn 3d": 0.026, "C 2p": 0.12, "As 4s": 0.01, "As 4p": 0.34}}, "structure": {"cell": {"a": 3.347, "c": 13.235}, "sites": [["Hf", "2g", 0, 0, 0.3554], ["Hf", "2h", "1/3", "2/3", 0.1673], ["Zn", "1a", 0, 0, 0], ["C", "2i", "2/3", "1/3", 0.2616], ["As", "1d", "1/3", "2/3", 0.5]], "relaxed_in": "r²SCAN", "starting_structure": "a calculated one from the Open Quantum Materials Database"}, "ground_state": {"method": "r²SCAN", "program": "our DFT code", "energy_above_hull_meV_per_atom": 99, "magnetic_order": "none"}, "notes_on_the_results": {"notes": ["Part of Hf 5d lies far down, among the s bands, which pull its lower mark down to −8.6 eV, and can pull its centre too, which comes out at −2.95 eV, so neither is given as a value.", "Within 1.5 eV of the Fermi level the density of states, per eV and atom and averaged over about 0.1 eV, is highest (0.83) at −0.85 eV. It stays above half of that from −1.13 to +0.23 eV. Within 1.5 eV of the Fermi level it is lowest (0.18) at +1.05 eV."]}, "run_times": {"this_property": ["Our DFT code, r²SCAN single point with density of states (8 atoms, 432 k-points, 2,645-point k-mesh for the density of states): 95 s on 4 vCPUs (AMD EPYC)."]}}